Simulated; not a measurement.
{"conductor": "RuAl (CsCl type)", "space_group": "Pm-3m (221)", "shape": "a free-standing (111) film with both faces ending in Al", "atoms_in_the_bare_cut's_repeat": "Al11Ru10", "nominal_thickness_nm_at_r²SCAN's_lattice": 1.81, "series": ["The (111) films of RuAl (CsCl type) with both faces ending in Al", "Conductors' bare films of about 1.8 nm in thickness"], "about": "The ballistic conductance counts the channels that are open along the current, with the atoms at rest. It's the most that this perfect periodic structure could pass, with ideal contacts, and isn't a resistivity: a real line conducts far less once it's longer than a mean free path, and roughness can scatter its surface's states most.", "method": "Plane-wave PAW DFT in VASP, in r²SCAN, PBEsol, RPBE and PBEsol+SOC, at 450 eV, with the datasets Al and Ru_pv, about 15 Å of vacuum and no dipole correction. The structure is r²SCAN's, and in PBEsol and RPBE it's scaled evenly to that method's own bulk volume, without being relaxed again. PBEsol+SOC adds spin–orbit coupling to PBEsol's converged potential, without further self-consistency. The self-consistent run, which gives the work function, has a Gaussian smearing of 0.06 eV, and k-points that span 60 Å or more. In its fixed potential we took the bands and their slopes at 352 k-points in r²SCAN, on a mesh that is 2 times as fine near the Fermi level. Our own script then continued each level linearly across its cell of that mesh, found the chemical potential at 300 K, and averaged the number of open channels over the electrons' energies. The bulk's values are calculated likewise, along the same direction. The nominal thickness is that of a layer that holds the conductor's atoms at the bulk's mean volume for an atom. The excess energy is at 0 K, over as much of the bulk crystal as its atoms make, with the rest as Al metal. That is a lower bound, as the conductor may form a richer compound before it can stand beside that element. 1 fΩ m² is 10⁻¹⁵ Ω m², and one quantum is 77.5 µS.", "structure_found_by": "It's a flat cut through the crystal. It keeps r²SCAN's bulk lattice along its plane, in the shortest repeat. PBEsol relaxed all its atoms, both as cut and from a shaken start with no symmetry. The shaken one ended no lower, to within 7 meV, so r²SCAN then relaxed the other. Longer repeats and other packings weren't searched, so it needn't be the lowest form, and a real film might reconstruct or break up. r²SCAN's relaxation has 0.1 eV of smearing, and k-points that span 40 Å or more. With those it also tried a start with parallel moments and one with mixed signs. No moment of 0.1 μB stayed that lowers the cell by 3 meV, so the final runs start with no spin.", "tests": "Our sums gave free electrons' exact conductance within 1% in one, two and three dimensions, but they can miscount at a node or a small gap, usually upwards, unless the mesh there is very fine. Several metals' bulk conductances are within about 1% of those that a second code, our DFT code, gave by another method, and CoSi's and CuAl2's within 3%. A finer mesh moved most tested bulks' by at most about 1%. In seven films, of Cu, Ru, Mo, NiAl, MoP, CoSi and NbAs, a cutoff of 600 eV, 5 Å more vacuum, denser k-points or a finer mesh for the bands moved r²SCAN's conductance by at most 1.1%, its excess energy by 0.4% and its work function by 0.03 eV (0.7%). ", "lab_check": "The conductance hasn't been checked against measurements. The work functions missed our check, on 24 clean faces of ten elements, in films of 1.5 nm or more, against Derry, Kern and Worth's recommended values (as arXiv:1902.07811 quotes them). On average r²SCAN's were 0.28 eV (5.9%) off, PBEsol's 0.20 eV (4.2%) and RPBE's 0.41 eV (8.7%), mostly too low, where our mark was 5%. Their changes between faces were 38 to 43% off, against a mark of 35%, though about 89% had the right sign.", "results": {"r²SCAN": {"ballistic_conductance_along": {"[10-1]": {"in_quanta_of_2e2_over_h_per_nm_of_width": 19.2, "per_area_of_the_cross_section_per_fOhm_m2": 0.825, "the_bulk's_per_fOhm_m2": 1.36, "over_the_bulk's": 0.606, "quanta_with_the_chemical_potential_shifted_by_eV": {"-0.2": 21.7, "-0.1": 21.1, "+0.1": 18.2, "+0.2": 15.5}, "conductivity_over_the_bulk's_if_all_states_had_one_lifetime": 0.356}, "[1-21]": {"in_quanta_of_2e2_over_h_per_nm_of_width": 19.0, "per_area_of_the_cross_section_per_fOhm_m2": 0.813, "the_bulk's_per_fOhm_m2": 1.37, "over_the_bulk's": 0.594, "quanta_with_the_chemical_potential_shifted_by_eV": {"-0.2": 21.2, "-0.1": 20.6, "+0.1": 18.0, "+0.2": 15.2}, "conductivity_over_the_bulk's_if_all_states_had_one_lifetime": 0.356}}, "density_of_states_at_the_chemical_potential_per_eV_and_atom_of_the_conductor": 0.737, "the_bulk's_density_of_states": 0.773, "work_function_eV": 4.51, "excess_energy_eV_per_atom": 0.183, "excess_energy_per_nominal_surface_J_m2": 1.99}, "PBEsol": {"lengths_scaled_by": 0.9978, "ballistic_conductance_along": {"[10-1]": {"in_quanta_of_2e2_over_h_per_nm_of_width": 19.5, "per_area_of_the_cross_section_per_fOhm_m2": 0.835, "the_bulk's_per_fOhm_m2": 1.37, "over_the_bulk's": 0.61, "quanta_with_the_chemical_potential_shifted_by_eV": {"-0.2": 21.7, "-0.1": 21.0, "+0.1": 18.3, "+0.2": 15.7}, "conductivity_over_the_bulk's_if_all_states_had_one_lifetime": 0.342}, "[1-21]": {"in_quanta_of_2e2_over_h_per_nm_of_width": 19.0, "per_area_of_the_cross_section_per_fOhm_m2": 0.816, "the_bulk's_per_fOhm_m2": 1.37, "over_the_bulk's": 0.594, "quanta_with_the_chemical_potential_shifted_by_eV": {"-0.2": 21.3, "-0.1": 20.6, "+0.1": 18.1, "+0.2": 15.5}, "conductivity_over_the_bulk's_if_all_states_had_one_lifetime": 0.342}}, "density_of_states_at_the_chemical_potential_per_eV_and_atom_of_the_conductor": 0.818, "the_bulk's_density_of_states": 0.794, "work_function_eV": 4.53, "excess_energy_eV_per_atom": 0.19, "excess_energy_per_nominal_surface_J_m2": 2.08}, "RPBE": {"lengths_scaled_by": 1.0125, "ballistic_conductance_along": {"[10-1]": {"in_quanta_of_2e2_over_h_per_nm_of_width": 19.1, "per_area_of_the_cross_section_per_fOhm_m2": 0.808, "the_bulk's_per_fOhm_m2": 1.33, "over_the_bulk's": 0.609, "quanta_with_the_chemical_potential_shifted_by_eV": {"-0.2": 21.6, "-0.1": 20.9, "+0.1": 17.7, "+0.2": 14.9}, "conductivity_over_the_bulk's_if_all_states_had_one_lifetime": 0.348}, "[1-21]": {"in_quanta_of_2e2_over_h_per_nm_of_width": 18.7, "per_area_of_the_cross_section_per_fOhm_m2": 0.791, "the_bulk's_per_fOhm_m2": 1.33, "over_the_bulk's": 0.594, "quanta_with_the_chemical_potential_shifted_by_eV": {"-0.2": 21.2, "-0.1": 20.5, "+0.1": 17.5, "+0.2": 14.7}, "conductivity_over_the_bulk's_if_all_states_had_one_lifetime": 0.348}}, "density_of_states_at_the_chemical_potential_per_eV_and_atom_of_the_conductor": 0.856, "the_bulk's_density_of_states": 0.855, "work_function_eV": 4.37, "excess_energy_eV_per_atom": 0.159, "excess_energy_per_nominal_surface_J_m2": 1.69}, "PBEsol+SOC": {"lengths_scaled_by": 0.9978, "ballistic_conductance_along": {"[10-1]": {"in_quanta_of_2e2_over_h_per_nm_of_width": 18.7, "per_area_of_the_cross_section_per_fOhm_m2": 0.805, "the_bulk's_per_fOhm_m2": 1.34, "over_the_bulk's": 0.602, "quanta_with_the_chemical_potential_shifted_by_eV": {"-0.2": 20.8, "-0.1": 20.3, "+0.1": 17.5, "+0.2": 15.4}, "conductivity_over_the_bulk's_if_all_states_had_one_lifetime": 0.331}, "[1-21]": {"in_quanta_of_2e2_over_h_per_nm_of_width": 18.3, "per_area_of_the_cross_section_per_fOhm_m2": 0.785, "the_bulk's_per_fOhm_m2": 1.34, "over_the_bulk's": 0.585, "quanta_with_the_chemical_potential_shifted_by_eV": {"-0.2": 20.4, "-0.1": 20.0, "+0.1": 17.2, "+0.2": 15.2}, "conductivity_over_the_bulk's_if_all_states_had_one_lifetime": 0.331}}, "density_of_states_at_the_chemical_potential_per_eV_and_atom_of_the_conductor": 0.836, "the_bulk's_density_of_states": 0.787}}, "agreement_on_the_conductance_per_area": {"[10-1]": {"range_across_methods_as_percent_of_their_mean": 4, "it_is": "below the bulk's in every method"}, "[1-21]": {"range_across_methods_as_percent_of_their_mean": 4, "it_is": "below the bulk's in every method"}}, "inside_the_film": {"about": "In r²SCAN. The shares of the conductance along [10-1] weigh each state by its projections on the atoms' spheres, which favour d orbitals.", "layers": 21, "spacings_of_the_top_layers_in_the_bulk_and_here_A": [[0.861, 0.651], [0.861, 0.929], [0.861, 0.866]], "percent_of_the_conductance_by_layer_from_the_top": [["Al", 1.1], ["Ru", 11.2], ["Al", 0.4], ["Ru", 8.2], ["Al", 0.3], ["Ru", 8.6], ["Al", 0.2], ["Ru", 9.0], ["Al", 0.3], ["Ru", 10.5], ["Al", 0.4], ["Ru", 10.5], ["Al", 0.3], ["Ru", 9.0], ["Al", 0.2], ["Ru", 8.6], ["Al", 0.3], ["Ru", 8.2], ["Al", 0.4], ["Ru", 11.2], ["Al", 1.1]]}, "structure_in_r²SCAN": {"repeat_A": [[4.2186, 0.0, 0.0], [2.1093, 3.6534, 0.0]], "currents'_directions": {"[10-1]": [1.0, 0.0, 0.0], "[1-21]": [0.0, -1.0, 0.0]}, "atoms_A": [["Al", 2.109, 1.218, 7.649], ["Ru", 4.219, 2.436, 8.3], ["Al", 0.0, 0.0, 9.228], ["Ru", 2.109, 1.218, 10.094], ["Al", 4.219, 2.436, 10.918], ["Ru", 0.0, 0.0, 11.784], ["Al", 2.109, 1.218, 12.661], ["Ru", 4.219, 2.436, 13.523], ["Al", 0.0, 0.0, 14.367], ["Ru", 2.109, 1.218, 15.247], ["Al", 4.219, 2.436, 16.1], ["Ru", 0.0, 0.0, 16.953], ["Al", 2.109, 1.218, 17.833], ["Ru", 4.219, 2.436, 18.677], ["Al", 0.0, 0.0, 19.539], ["Ru", 2.109, 1.218, 20.416], ["Al", 4.219, 2.436, 21.282], ["Ru", 0.0, 0.0, 22.106], ["Al", 2.109, 1.218, 22.972], ["Ru", 4.219, 2.436, 23.9], ["Al", 0.0, 0.0, 24.551]]}, "run_times": ["r²SCAN relaxation of a bulk crystal, in VASP, 3 runs (1 to 2 atoms): 12 to 28 s each on 16 vCPUs (AMD EPYC).", "r²SCAN bands of a bulk crystal, in VASP (2 atoms): 431 s on 16 vCPUs (Intel Xeon).", "PBEsol relaxation of a bulk crystal, in VASP, 4 runs (1 to 2 atoms): 6 to 12 s each on 16 vCPUs (AMD EPYC, Intel Xeon).", "PBEsol bands of a bulk crystal, in VASP (2 atoms): 132 s on 16 vCPUs (Intel Xeon).", "RPBE relaxation of a bulk crystal, in VASP, 4 runs (1 to 2 atoms): 6 to 16 s each on 16 vCPUs (AMD EPYC).", "RPBE bands of a bulk crystal, in VASP (2 atoms): 176 s on 16 vCPUs (Intel Xeon).", "PBEsol bands with spin–orbit coupling of a bulk crystal, in VASP (2 atoms): 924 s on 16 vCPUs (AMD EPYC).", "PBEsol relaxation of a film, in VASP, 2 runs (21 atoms): 350 to 1,054 s each on 16 vCPUs (AMD EPYC).", "r²SCAN relaxation of a film, in VASP (21 atoms): 1,337 s on 16 vCPUs (Intel Xeon).", "r²SCAN single point of a film, in VASP, 2 runs (21 atoms): 854 to 1,447 s each on 16 vCPUs (AMD EPYC, Intel Xeon).", "r²SCAN bands of a film, in VASP (21 atoms): 6,285 s on 16 vCPUs (Intel Xeon).", "r²SCAN single point of a bulk crystal, in VASP, 2 runs (1 to 2 atoms): 20 to 91 s each on 16 vCPUs (AMD EPYC).", "PBEsol bands of a film, in VASP (21 atoms): 3,744 s on 16 vCPUs (AMD EPYC).", "PBEsol single point of a bulk crystal, in VASP, 2 runs (1 to 2 atoms): 5 to 25 s each on 16 vCPUs (AMD EPYC, Intel Xeon).", "RPBE bands of a film, in VASP (21 atoms): 3,687 s on 16 vCPUs (AMD EPYC).", "RPBE single point of a bulk crystal, in VASP, 2 runs (1 to 2 atoms): 37 to 47 s each on 16 vCPUs (AMD EPYC).", "PBEsol bands with spin–orbit coupling of a film, in VASP (21 atoms): 11,995 s on 16 vCPUs (AMD EPYC)."]}